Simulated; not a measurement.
{"material": "Pm-3m NiAl(110) on P6₃/mmc Ho(0001)", "family": "joints between two conductors", "design": {"substrate": "Ho", "film": "NiAl", "fit": 1}, "method": "One abrupt interface between two stoichiometric slabs in vacuum, at 0 K, with the film strained to the substrate. Each crystal was relaxed beforehand in r²SCAN+rVV10 in VASP. The learned potential PET-MAD ranked its faces and endings, and with D3 chose the arrangement, and but for a ferromagnet set the film's thinning and inner displacements and each slab's far face, which DFT holds as they are. r²SCAN+rVV10 in our DFT code (PAW, 480 eV, dipole correction) relaxed up to 6 Å on each side of the interface, and the same atoms of each slab alone, for up to three pairs of endings. The values are those of the pair with the highest work of separation less what its two cuts cost in the potential.", "check_against_measurements": {"summary": "The works were compared with published values for 30 pairs. The 6 pairs of solid elements, whose values rest on estimated surface energies, were 0.27 J/m² off (root mean square), but the 24 of a metal on a carbide, nitride or boride, mostly measured as liquid drops and then raised by 28% (the median by which the solid metals' calculated surface energies exceed their liquids' measured surface tensions), were 1.3 J/m² too high on average, and their differences hardly beat predicting none (1.15 against 1.26 J/m²). The work functions of 41 faces, nearly all of elements, were 0.31 eV off, and 0.11 eV too low on average. Works between other compounds, and the distance, are unchecked. About a fifth of the library was added after this comparison: most of its magnets, ordered alloys and semimetals, every crystal of over 24 atoms, and those with Pr, Nd or a noble gas.", "properties": {"work of separation": {"bar": "missed, with an error in a change of 1.18 J/m², against a bar of 0.45 and 1.44 for predicting no change", "least_change_taken_as_resolved": "1.45 J/m²"}, "contact potential": {"bar": "missed, with an error in a change of 0.41 eV, against a bar of 0.30 and 0.82 for predicting no change", "least_change_taken_as_resolved": "0.45 eV"}}}, "known_limit": "Where our DFT code holds a lanthanide's 4f shell in the core, it uses pslibrary's PAW files with an added f projector. That projector was set by agreement with VASP, so a repeat in VASP isn't wholly independent.", "warnings": ["The 4f electrons of Ho are held in the core, as for a trivalent atom.", "Nothing tests whether the two crystals would react, or whether this interface could be grown. Other faces, endings or oxygen contents can give very different values."], "substrate": {"formula": "Ho", "space_group": "P6_3/mmc", "lattice_lengths_A": [3.595, 3.595, 5.544], "face": "(0001)", "cells_in_the_ending": 1, "outer_planes_before_relaxing": "Ho, Ho at 2.8 Å", "bare_work_function_eV": 3.36}, "film": {"formula": "NiAl", "space_group": "Pm-3m", "lattice_lengths_A": [2.857, 2.857, 2.857], "face": "(110)", "cells_in_the_ending": 1, "outer_planes_before_relaxing": "NiAl, NiAl at 2.0 Å", "bare_work_function_eV": 4.88}, "fit": "8 cells of NiAl(110) on 8 of Ho(0001), with [1-11] along [5-4-10], in 89.5 Å² and 136 atoms; the film is strained by +1.2% and −4.2% in the plane and +1.1% along its normal", "values": {"work_of_separation_J_per_m2": 3.0, "shortest_distance_across_A": 2.68, "contact_potential_eV": 1.52}, "standard_errors": {}, "definitions": {"work_of_separation_J_per_m2": "The energy to part the interface into two relaxed slabs, with the film still strained.", "shortest_distance_across_A": "The shortest distance between an atom of the substrate and one of the film.", "contact_potential_eV": "The film's work function less the substrate's, on the bare faces that join."}, "search": ["the learned potential PET-MAD, with D3's dispersion, relaxed 32 placings, and has a work of separation of 2.89 J/m² for this one", "Ho ends, before relaxing and in one cell of its face, in Ho, Ho at 2.8 Å", "NiAl ends, before relaxing and in one cell of its face, in NiAl, NiAl at 2.0 Å", "the potential has no spin, and was given Y in place of Ho"], "other_endings": [], "bonding": "shortest distance across 2.68 Å (Ni–Ho, the film's atom first); contacts within 1.17 times their covalent radii and 0.7 Å of both atoms' shortest: Ni–Ho 15.6 per nm² at 2.68–3.53 Å, Al–Ho 14.5 per nm² at 2.89–3.27 Å", "structure": {"cell_A": [[-1.797, 9.339, 0.0], [-8.987, -3.113, 0.0], [0.0, 0.0, 38.4]], "symbols": "Ho Ho Ho Ho Ho Ho Ho Ho Ho Ho Ho Ho Ho Ho Ho Ho Ho Ho Ho Ho Ho Ho Ho Ho Ho Ho Ho Ho Ho Ho Ho Ho Ho Ho Ho Ho Ho Ho Ho Ho Ni Al Ni Al Ni Al Ni Al Ni Al Ni Al Ni Al Ni Al Ni Al Ni Al Ni Al Ni Al Ni Al Ni Al Ni Al Ni Al Ni Al Ni Al Ni Al Ni Al Ni Al Ni Al Ni Al Ni Al Ni Al Ni Al Ni Al Ni Al Ni Al Ni Al Ni Al Ni Al Ni Al Ni Al Ni Al Ni Al Ni Al Ni Al Ni Al Ni Al Ni Al Ni Al Ni Al Ni Al Ni Al Ni Al Ni Al Ni Al", "substrate_atoms": 40, "positions_from_the_learned_potential_A": [[-5.39, 1.02, 7.08], [-7.19, 2.07, 9.84], [-5.39, 1.04, 12.71], [-7.18, 2.06, 15.63], [-5.32, 0.97, 18.53], [-7.19, 4.14, 7.08], [-8.99, 5.19, 9.84], [-7.19, 4.15, 12.71], [-8.98, 5.2, 15.61], [-7.15, 4.13, 18.52], [-1.8, 1.02, 7.08], [-3.59, 2.07, 9.84], [-1.8, 1.04, 12.71], [-3.6, 2.06, 15.57], [-1.77, 1.03, 18.41], [-3.59, 4.14, 7.08], [-5.39, 5.19, 9.84], [-3.59, 4.15, 12.71], [-5.4, 5.16, 15.57], [-3.62, 4.08, 18.41], [-5.39, 7.25, 7.08], [-5.39, -1.04, 9.84], [-5.39, 7.26, 12.71], [-5.38, -1.05, 15.6], [-5.29, 7.15, 18.42], [-7.19, -2.09, 7.08], [-8.99, -1.04, 9.84], [-7.19, -2.08, 12.71], [-8.99, -1.01, 15.6], [-7.27, -1.98, 18.5], [-8.99, 1.02, 7.08], [-1.8, 5.19, 9.84], [-8.99, 1.04, 12.71], [-1.81, 5.22, 15.58], [-9.07, 1.1, 18.47], [-1.8, 7.25, 7.08], [-3.59, 8.3, 9.84], [-1.8, 7.26, 12.71], [-3.58, 8.31, 15.56], [-1.83, 7.33, 18.44], [-2.21, 6.09, 31.16], [-4.68, 6.48, 31.32], [-3.67, 7.45, 29.17], [-3.22, 5.11, 29.22], [-2.21, 6.09, 27.18], [-4.68, 6.48, 27.17], [-3.67, 7.45, 25.12], [-3.23, 5.11, 25.16], [-2.21, 6.08, 23.19], [-4.68, 6.49, 23.05], [-3.66, 7.47, 20.88], [-3.18, 5.17, 21.12], [-8.27, 0.25, 31.16], [-1.76, 3.75, 31.32], [-9.73, 1.61, 29.17], [-9.28, -0.72, 29.22], [-8.27, 0.25, 27.18], [-1.76, 3.75, 27.17], [-9.74, 1.61, 25.15], [-9.28, -0.72, 25.15], [-8.28, 0.24, 23.1], [-1.77, 3.74, 23.08], [-9.76, 1.63, 21.1], [-9.29, -0.75, 21.0], [-4.23, 4.14, 31.16], [-6.7, 4.53, 31.32], [-5.69, 5.5, 29.17], [-5.24, 3.17, 29.22], [-4.23, 4.14, 27.18], [-6.7, 4.53, 27.17], [-5.69, 5.51, 25.12], [-5.24, 3.17, 25.15], [-4.23, 4.15, 23.12], [-6.68, 4.54, 23.06], [-5.66, 5.52, 20.92], [-5.23, 3.18, 21.0], [-1.31, 1.42, 31.16], [-3.78, 1.81, 31.32], [-2.77, 2.78, 29.17], [-2.32, 0.44, 29.22], [-1.31, 1.42, 27.18], [-3.78, 1.81, 27.17], [-2.76, 2.78, 25.14], [-2.31, 0.45, 25.16], [-1.29, 1.42, 23.14], [-3.76, 1.84, 23.12], [-2.75, 2.78, 20.94], [-2.36, 0.42, 21.19], [-9.17, 4.92, 31.16], [-2.66, 8.42, 31.32], [-8.84, -3.06, 29.17], [-10.18, 3.95, 29.22], [-9.17, 4.92, 27.18], [-2.66, 8.42, 27.17], [-8.83, -3.06, 25.13], [-10.18, 3.95, 25.17], [-9.15, 4.93, 23.18], [-2.66, 8.42, 23.07], [-10.66, 6.25, 20.91], [-10.14, 3.95, 21.24], [-6.25, 2.2, 31.16], [-8.72, 2.59, 31.32], [-7.71, 3.56, 29.17], [-7.26, 1.22, 29.22], [-6.25, 2.19, 27.18], [-8.72, 2.58, 27.17], [-7.7, 3.56, 25.14], [-7.26, 1.22, 25.15], [-6.24, 2.21, 23.12], [-8.72, 2.57, 23.14], [-7.75, 3.54, 21.12], [-7.26, 1.23, 21.04], [-3.33, -0.53, 31.16], [-5.8, -0.14, 31.32], [-4.79, 0.83, 29.17], [-4.34, -1.5, 29.22], [-3.33, -0.53, 27.18], [-5.8, -0.14, 27.17], [-4.8, 0.84, 25.15], [-4.35, -1.5, 25.17], [-3.35, -0.52, 23.19], [-5.82, -0.13, 23.14], [-4.77, 0.85, 21.19], [-4.39, -1.48, 21.15], [-7.15, 6.87, 31.16], [-7.82, -2.08, 31.32], [-6.81, -1.11, 29.17], [-8.16, 5.89, 29.22], [-7.15, 6.86, 27.18], [-7.82, -2.09, 27.17], [-6.83, -1.12, 25.14], [-8.16, 5.89, 25.17], [-7.16, 6.86, 23.15], [-7.84, -2.1, 23.05], [-6.8, -1.08, 21.07], [-8.15, 5.88, 21.06]], "relaxed_positions_A": [[-5.39, 1.02, 7.08], [-7.19, 2.07, 9.84], [-5.39, 1.04, 12.71], [-7.18, 2.05, 15.55], [-5.3, 1.01, 18.44], [-7.19, 4.14, 7.08], [-8.99, 5.19, 9.84], [-7.19, 4.15, 12.71], [-8.99, 5.2, 15.54], [-7.16, 4.11, 18.44], [-1.8, 1.02, 7.08], [-3.59, 2.07, 9.84], [-1.8, 1.04, 12.71], [-3.59, 2.07, 15.49], [-1.74, 1.05, 18.28], [-3.59, 4.14, 7.08], [-5.39, 5.19, 9.84], [-3.59, 4.15, 12.71], [-5.4, 5.16, 15.47], [-3.6, 4.06, 18.29], [-5.39, 7.25, 7.08], [-5.39, -1.04, 9.84], [-5.39, 7.26, 12.71], [-5.37, -1.04, 15.53], [-5.3, 7.12, 18.33], [-7.19, -2.09, 7.08], [-8.99, -1.04, 9.84], [-7.19, -2.08, 12.71], [-8.98, -1.02, 15.52], [-7.24, -1.94, 18.41], [-8.99, 1.02, 7.08], [-1.8, 5.19, 9.84], [-8.99, 1.04, 12.71], [-1.81, 5.21, 15.51], [-9.06, 1.11, 18.38], [-1.8, 7.25, 7.08], [-3.59, 8.3, 9.84], [-1.8, 7.26, 12.71], [-3.59, 8.29, 15.47], [-1.85, 7.35, 18.33], [-2.21, 6.09, 31.08], [-4.68, 6.48, 31.24], [-3.67, 7.45, 29.09], [-3.22, 5.12, 29.14], [-2.21, 6.09, 27.1], [-4.68, 6.48, 27.09], [-3.67, 7.45, 25.0], [-3.23, 5.11, 25.06], [-2.21, 6.08, 23.08], [-4.68, 6.49, 22.92], [-3.66, 7.47, 20.71], [-3.18, 5.17, 21.0], [-8.27, 0.25, 31.08], [-1.76, 3.76, 31.24], [-9.74, 1.61, 29.09], [-9.29, -0.72, 29.14], [-8.28, 0.25, 27.1], [-1.76, 3.75, 27.09], [-9.74, 1.6, 25.05], [-9.28, -0.72, 25.05], [-8.3, 0.25, 22.98], [-1.77, 3.74, 22.97], [-9.75, 1.62, 20.98], [-9.3, -0.76, 20.88], [-4.23, 4.14, 31.08], [-6.7, 4.53, 31.24], [-5.69, 5.5, 29.09], [-5.24, 3.17, 29.14], [-4.23, 4.14, 27.1], [-6.7, 4.53, 27.09], [-5.69, 5.5, 25.03], [-5.24, 3.17, 25.04], [-4.22, 4.15, 23.0], [-6.67, 4.54, 22.95], [-5.67, 5.53, 20.76], [-5.23, 3.18, 20.89], [-1.31, 1.42, 31.08], [-3.78, 1.81, 31.24], [-2.77, 2.78, 29.09], [-2.32, 0.45, 29.14], [-1.31, 1.42, 27.1], [-3.78, 1.81, 27.09], [-2.77, 2.78, 25.04], [-2.31, 0.45, 25.07], [-1.31, 1.42, 23.03], [-3.77, 1.83, 23.0], [-2.76, 2.77, 20.82], [-2.36, 0.41, 21.07], [-9.17, 4.92, 31.08], [-2.66, 8.43, 31.24], [-8.84, -3.06, 29.09], [-10.19, 3.95, 29.14], [-9.17, 4.92, 27.1], [-2.66, 8.42, 27.09], [-8.84, -3.05, 25.02], [-10.18, 3.95, 25.07], [-9.15, 4.93, 23.08], [-2.66, 8.42, 22.95], [-10.66, 6.23, 20.75], [-10.13, 3.95, 21.12], [-6.25, 2.2, 31.08], [-8.72, 2.59, 31.24], [-7.71, 3.56, 29.09], [-7.26, 1.22, 29.14], [-6.25, 2.2, 27.1], [-8.72, 2.59, 27.09], [-7.7, 3.56, 25.05], [-7.27, 1.22, 25.04], [-6.23, 2.2, 22.99], [-8.71, 2.57, 23.03], [-7.74, 3.53, 21.0], [-7.25, 1.23, 20.91], [-3.33, -0.53, 31.08], [-5.8, -0.14, 31.24], [-4.79, 0.84, 29.09], [-4.34, -1.5, 29.14], [-3.33, -0.53, 27.1], [-5.8, -0.14, 27.09], [-4.8, 0.84, 25.06], [-4.35, -1.5, 25.07], [-3.35, -0.53, 23.08], [-5.83, -0.14, 23.03], [-4.77, 0.83, 21.06], [-4.4, -1.49, 21.05], [-7.15, 6.87, 31.08], [-7.83, -2.08, 31.24], [-6.82, -1.11, 29.09], [-8.16, 5.89, 29.14], [-7.15, 6.87, 27.1], [-7.83, -2.08, 27.09], [-6.83, -1.11, 25.05], [-8.16, 5.9, 25.07], [-7.17, 6.86, 23.06], [-7.85, -2.1, 22.94], [-6.82, -1.09, 20.95], [-8.15, 5.88, 20.97]], "largest_force_eV_per_A": 0.043}, "run_times": ["structure search with the learned potential PET-MAD and D3 (136 atoms): 141 s on 16 vCPUs (AMD EPYC).", "r²SCAN+rVV10 relaxation of a slab in our DFT code, 3 runs (40 to 136 atoms): 53 to 386 s each on 16 vCPUs (AMD EPYC, Intel Xeon).", "r²SCAN+rVV10 single point of a slab in our DFT code, 3 runs (40 to 136 atoms): 51 to 381 s each on 16 vCPUs (AMD EPYC, Intel Xeon)."]}